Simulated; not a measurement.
{"formula": "MgNi3C", "space_group": "Pm-3m", "property": "relaxed structure and ground state", "method": {"name": "optB88-vdW", "program": "VASP 6.6.1", "in_general": "The crystal is relaxed with density functional theory in VASP, a plane-wave PAW code, using optB88-vdW, a nonlocal van der Waals functional, with spin. DFT starts from a learned potential's guess (PET-MAD or PET-OMat) where that lies near the starting structure, and from the starting structure too where the guess goes far. A few collinear magnetic orders are tried wherever a moment survives, and the relaxation keeps the starting symmetry unless such an order lowers it. All this is at 0 K, for perfectly ordered crystals, without zero-point energy, spin–orbit coupling or a Hubbard U. VASP gives the energies, forces and stresses, and our own optimiser moves the atoms and the cell, with the stress corrected for the finite cutoff."}, "values": {"volume_Å3_per_atom": 11.11, "density_g_per_cm3": 6.35, "formation_energy_eV_per_atom": -0.154, "band_gap_eV": 0.0, "magnetic_order": "none"}, "structure": {"cell": {"a": 3.816}, "sites": [["Mg", "1a", 0, 0, 0], ["Ni", "3c", 0, 0.5, 0.5], ["C", "1b", 0.5, 0.5, 0.5]], "relaxed_in": "optB88-vdW", "starting_structure": "a calculated one from the Materials Project", "before_relaxation": {"space_group": "Pm-3m", "cell": {"a": 3.784}, "sites": [["Mg", "1a", 0, 0, 0], ["Ni", "3c", 0, 0.5, 0.5], ["C", "1b", 0.5, 0.5, 0.5]]}}, "notes_on_the_results": {"notes": ["Relaxed MgNi₃C: space group Pm-3m, 5 atoms in the primitive cell, 11.11 Å³ per atom, 6.35 g/cm³", "Neighbours: Mg has 12 Ni at 2.70 Å [cuboctahedron]. Ni has 2 C at 1.91 Å (180° apart), 4 Mg at 2.70 Å and 8 Ni at 2.70 Å. C has 6 Ni at 1.91 Å [CNi₆ octahedron]. The shortest Mg–Mg distance is 3.82 Å.", "Formation energy: −0.154 eV per atom, from hcp Mg (space group P6_3/mmc), ferromagnetic fcc Ni (space group Fm-3m) and graphite (space group P6_3/mmc).", "Magnetism: no moments. Weak ones appear on a coarse mesh of k-points, but not on the finest.", "Band gap (optB88-vdW): none, so it is a metal. The density of states at the Fermi level, averaged over about 0.1 eV, is 1.04 per eV per atom."]}, "run_times": {"this_calculation": ["VASP, optB88-vdW single point, 14 runs: from 13 s (5 atoms, 500 k-points, light settings) to 2.5 min (10 atoms, 250 k-points, spin-polarised, light settings) on 16 vCPUs, summing to 13 min.", "The learned potential PET-OMat, finite-difference Hessian to precondition DFT's relaxation, 2 runs (5 atoms): 9 to 10 s each on 4 vCPUs (AMD EPYC).", "VASP, optB88-vdW relaxation, 2 runs (5 atoms, 500 k-points, spin-polarised, 3 steps): 62 s to 2.2 min each on 16 vCPUs (AMD EPYC).", "VASP, optB88-vdW single point with band energies (5 atoms, 864 k-points, bands at 85 k-points): 36 s on 16 vCPUs (Intel Xeon).", "Together these used 4.6 vCPU-hours."]}}